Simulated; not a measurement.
{"formula": "Sr3Sc4O9", "space_group": "R3", "property": "spin–orbit splittings at the band edges", "method": {"name": "r²SCAN with spin–orbit coupling", "program": "dft", "known_error": "In our tests on 11 semiconductors with no atom heavier than tellurium, r²SCAN's split-off energies were typically 5% under the measured ones (in Carrier and Wei, arXiv:cond-mat/0403409), while its gaps are usually too narrow, and its spin splittings have had only one test against measurement (Sakano et al., arXiv:1205.3005)."}, "notes": ["The bands, and so the gap, were made self-consistent with spin–orbit coupling, with no atom moved.", "Coordinates of k are in the reciprocal axes of the conventional cell.", "The remaining notes are on the crystal's structure and ground state.", "The gap in r²SCAN is typically 20 to 30% too narrow, by our tests."], "structure": {"cell": {"a": 5.671, "c": 23.602}, "sites": [["Sr", "3a", 0, 0, 0], ["Sr", "3a", 0, 0, 0.1686], ["Sr", "3a", 0, 0, 0.5773], ["Sc", "3a", 0, 0, 0.3029], ["Sc", "3a", 0, 0, 0.4276], ["Sc", "3a", 0, 0, 0.7415], ["Sc", "3a", 0, 0, 0.8669], ["O", "9b", 0.0126, 0.5732, 0.0293], ["O", "9b", 0.1068, 0.3347, 0.9182], ["O", "9b", 0.115, 0.7735, 0.4762]], "relaxed_in": "r²SCAN", "starting_structure": "a calculated one from the Alexandria database"}, "values": {"r²SCAN_gap_without_the_coupling_eV": 4.09, "r²SCAN_gap_with_the_coupling_eV": 4.09, "valence_top_at": "zone-boundary point k = (0, 0, 1.5)", "conduction_bottom_at": "Γ", "valence_spin_splitting_meV": 0, "valence_spin_splitting_coefficient_α_eV_Å": "under 0.05", "conduction_spin_splitting_meV": 0, "conduction_spin_splitting_coefficient_α_eV_Å": "under 0.05"}, "ground_state": {"method": "r²SCAN", "program": "dft", "energy_above_hull_meV_per_atom": 39, "magnetic_order": "none"}, "notes_on_the_results": {"notes": ["Without the coupling, neither edge is a threefold level that lies clear of the other bands, so no split-off energy is given.", "Spins at the valence edge: the band's two branches lie within 1 meV of each other. Near the zone-boundary point k = (0, 0, 1.5) they have no splitting that is linear in k, or one with a coefficient under 0.05 eV Å.", "Spins at the conduction edge: the band's two branches lie within 1 meV of each other. Near Γ they have no splitting that is linear in k, or one with a coefficient under 0.05 eV Å."]}, "run_times": {"this_property": ["r²SCAN+SOC single point with band energies (16 atoms, 49 k-points, with a search for the band edges): 75 s on 16 vCPUs (AMD EPYC)."]}}